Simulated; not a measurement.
{"formula": "Tl2CaThSe4", "space_group": "P2/m", "property": "refractive index and optical absorption", "method": {"name": "r²SCAN+rVV10 by independent particles, moved to HSE06's gap, without excitons, local fields, phonons or spin–orbit coupling", "program": "dft", "known_error": "In our tests on 54 crystals with direct gaps over 1.2 eV, it missed the refractive index measured below the gap by 3% on average, while Abbe numbers were about a quarter too high, and absorption near the edge was often only half the measured."}, "notes": ["If p, d or f levels of Tl form a band edge, spin–orbit coupling mixes them, which can brighten a weak or forbidden transition, though not one that parity forbids, and can shrink the spread between polarisations.", "The onsets share the error of HSE06's gap. In our tests on 150 semiconductors to which it gave 1 to 4 eV, HSE06 missed the measured gap by 0.3 eV on average, and was up to about 1 eV too narrow in ionic ones.", "Coordinates of k are in the reciprocal axes of the conventional cell.", "The remaining notes are on the crystal's structure and ground state.", "The gap in r²SCAN+rVV10 is typically 20 to 30% too narrow, by our tests.", "With spin–orbit coupling a gap in r²SCAN+rVV10 is usually too narrow, so it needn't be nearer the real one than the gap without."], "caution": "Some of these results are doubtful; see the notes after them.", "structure": {"cell": {"a": 7.322, "b": 4.299, "c": 8.056, "beta": 107.86}, "sites": [["Tl", "1a", 0, 0, 0], ["Tl", "1e", 0.5, 0.5, 0], ["Ca", "1f", 0, 0.5, 0.5], ["Th", "1g", 0.5, 0, 0.5], ["Se", "2m", 0.2444, 0, 0.7089], ["Se", "2n", 0.2683, 0.5, 0.2885]], "relaxed_in": "r²SCAN+rVV10", "starting_structure": "a calculated one from the Alexandria database"}, "values": {"refractive_index_at_long_wavelengths": 2.67, "electronic_permittivity": 7.12, "refractive_index_at_589_nm": 2.92, "refractive_index_at_589_nm_by_polarisation": {"nearly perpendicular to the bc plane": 2.85, "along b": 2.88, "at 4° from c": 3.03}, "birefringence_at_long_wavelengths": 0.128, "birefringence_at_589_nm": 0.174, "abbe_number": null, "onset_of_direct_absorption_at_1_per_μm_eV": 2.86, "onset_above_band_gap_eV": 1.01, "onset_of_direct_absorption_at_10_per_μm_eV": 3.38, "direct_absorption_at_589_nm_per_μm": 0.036, "efficiency_of_an_ideal_solar_cell_0.5_μm_thick_by_direct_absorption_percent": 5.0}, "ground_state": {"method": "r²SCAN+rVV10", "program": "dft", "energy_above_hull_meV_per_atom": 18, "magnetic_order": "none"}, "notes_on_the_results": {"notes": ["Every transition is moved up by 0.21 eV, which makes the least direct gap 1.92 eV, as in HSE06. The band gap in HSE06 is 1.85 eV, and without phonons nothing is absorbed between the two.", "The transition across r²SCAN+rVV10's least direct gap, at the zone-boundary point k = (0, 0, 0.5), is weak: its Kane energy 2|p|²/m is 0.03 eV, as a mean over polarisations. The first transition at that point whose mean Kane energy is 1 eV or more lies 0.92 eV higher.", "Direct absorption that is under 1 per μm, but can still matter in a thick piece, begins at the least direct gap of 1.92 eV.", "Some polarisation reaches 1 per μm at 2.80 eV, and at 3.00 eV all of them do, a spread of 0.19 eV. The first polarisation lies nearly perpendicular to the ab plane and the last along b, 90° apart.", "Up to 9 eV, the mean ε₂, smoothed by 0.1 eV, has a peak of 14 at 4.5 eV.", "Light of 589 nm lies above the direct gap, so the index there is the real part of a complex one, which we haven't tested and which can change fast with the wavelength. The mean index rises by 0.2370 from 656 to 486 nm, for an Abbe number of 8.1, which doesn't count, since the crystal absorbs at or near those wavelengths.", "Sunlight (AM1.5G) offers 18.2 mA/cm² above the band gap of 1.85 eV, of which a film 500 nm thick on a mirror, with no reflection at its front, absorbs 3.6 by direct transitions. With only the radiative loss of a perfect absorber with that gap, a film's efficiency would be 5.0%."]}, "run_times": {"this_property": ["HSE06 single point with band energies (8 atoms, 48 k-points, bands at 5 k-points): 26 s on 16 vCPUs (Intel Xeon).", "r²SCAN+rVV10 single point with independent-particle optics (8 atoms, 72 k-points, 36-point k-mesh for the optics, 116 bands, k·p interpolation between the k-points): 71 s on 4 vCPUs (Intel Xeon).", "r²SCAN+rVV10 single point with independent-particle optics (8 atoms, 72 k-points, 1 k-point for the optics, 33 empty bands): 29 s on 4 vCPUs (Intel Xeon).", "Together these used 14 vCPU-minutes."]}}